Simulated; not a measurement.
{"formula": "Y8Te", "space_group": "P-62m", "property": "altermagnetism and spin splitting", "method": {"name": "r²SCAN", "program": "dft", "known_error": "Its classing of a given order agreed with a second analysis for all 137 antiferromagnets in our tests, and r²SCAN overstated the largest splitting by 40% in the one metal that we set against photoemission (Yang et al., arXiv:2405.12575)."}, "caution": "The crystal's structure or ground state is in some doubt; see the notes after the results.", "structure": {"cell": {"a": 9.306, "c": 3.854}, "sites": [["Y", "2c", "1/3", "2/3", 0], ["Y", "3f", 0.2682, 0, 0], ["Y", "3g", 0.6104, 0, 0.5], ["Te", "1b", 0, 0, 0.5]], "relaxed_in": "r²SCAN", "starting_structure": "a calculated one from the Open Quantum Materials Database"}, "values": {"is_altermagnet": true, "largest_spin_moment_within_a_sphere_μB": 0.23, "wave_type": "i", "mean_splitting_in_the_top_1_eV_of_filled_states_eV": 0.004, "mean_splitting_in_the_bottom_1_eV_of_empty_states_eV": 0.007, "largest_splitting_in_those_filled_states_eV": 0.039, "largest_spin_polarisation_of_a_current_percent": 0, "is_clearly_below_other_sorts_of_order": null, "best_other_order_less_best_altermagnet_meV_per_magnetic_atom": 6.8}, "ground_state": {"method": "r²SCAN", "program": "dft", "energy_above_hull_meV_per_atom": 16, "magnetic_order": "antiferromagnetic"}, "notes_on_the_results": {"notes": ["In the calculated order, spins are parallel out to 3.85 Å, and opposed in all of the Y1–Y1 pairs at 5.37 Å and in all at 6.61 Å. An element's sites are numbered as they come in the structure. The real crystal's pattern can be another.", "It is an altermagnet, of i-wave type. No translation or inversion takes one spin's atoms to the other's, but a twofold rotation does. So the two spins' bands are split, with a sign that changes across six surfaces through Γ. Of the orders that were searched, the best that isn't an altermagnet lies 8.8 meV per magnetic atom higher. An order that alternates from cell to cell is no altermagnet. For each of the 3 distinct ways to double the cell, the one that is most like this order was also run, with no atom moved from this order's own relaxed structure. The lowest of those, which alternates across the (100) planes, lies 6.8 meV per magnetic atom higher. The energy that is given for the best other order counts the lowest of the doubled cells too.", "The splittings leave out spin–orbit coupling, and are between each band and the same band of the other spin at its k-point. A mean splitting is over a mesh of 251 k-points that is skewed to keep off the planes where symmetry allows no splitting. The largest splitting found in the top 1 eV of the filled states is 0.039 eV, between −0.25 and −0.21 eV from the Fermi level, at a point near k = (0.37, 0.13, 0.32). Bands are paired in order of energy, which understates a splitting where they cross. By its symmetry, a current is unpolarised in every direction. Here k is in the reciprocal axes of the conventional cell.", "The remaining notes are on the crystal's structure and ground state.", "DFT often gives a metal weak moments that the real one lacks, so this one's may not be real."]}, "run_times": {"this_property": ["r²SCAN single point with band energies (9 atoms, 351 k-points, bands at 125 k-points, spin-polarised): 46 s on 16 vCPUs (AMD EPYC).", "r²SCAN single point (9 atoms, 160 k-points, spin-polarised): 87 s on 4 vCPUs (AMD EPYC).", "r²SCAN single point, 5 runs (18 atoms, 80 k-points, spin-polarised): 36 s to 1.7 min each on 16 vCPUs (AMD EPYC), summing to 5.5 min.", "Together these used 1.8 vCPU-hours."]}}